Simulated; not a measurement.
{"formula": "Ba2SnTeSe5", "space_group": "Cmc2_1", "property": "Bader charges", "method": {"name": "r²SCAN+rVV10, with Bader's analysis of the density", "program": "our DFT code", "known_error": "In our tests on over 100 crystals, our DFT code's and VASP's mean charges of an element differed by 0.01 e in the median, and by about 0.3 e at most, in perchlorates, where our DFT code's match a calculation with all the electrons."}, "notes": ["Sites are numbered by element in the order of the structure's list, and are given only where an element's atoms differ by 0.05 e or more.", "A Bader charge is not an oxidation state: in a salt it's usually smaller, and in an alloy it also counts how the atoms share the space.", "Our own script averages the atoms' charges, and gives any maximum of the density on a bond between two like atoms of a non-metal or metalloid to those atoms.", "Electrons between the atoms, as in an electride, count as an atom's unless the density has a maximum there.", "The values leave out spin–orbit coupling."], "caution": "The crystal's structure or ground state is in some doubt; see the notes after the results.", "values": {"mean_charges_e": {"Ba": 1.48, "Sn": 1.07, "Te": 0.51, "Se": -0.91}, "charges_of_unlike_sites_e": {"Se1": -0.83, "Se2": -0.68, "Se3": -1.03, "Se4": -0.9, "Se5": -1.1}, "mean_basin_volumes_Å3": {"Ba": 27.8, "Sn": 22.0, "Te": 28.7, "Se": 34.7}}, "structure": {"cell": {"a": 4.782, "b": 18.131, "c": 12.909}, "sites": [["Ba", "4a", 0, 0.1084, 0], ["Ba", "4a", 0, 0.1337, 0.366], ["Sn", "4a", 0, 0.4404, 0.2591], ["Te", "4a", 0, 0.2158, 0.6445], ["Se", "4a", 0, 0.0329, 0.6758], ["Se", "4a", 0, 0.29, 0.0486], ["Se", "4a", 0, 0.3158, 0.3538], ["Se", "4a", 0, 0.3552, 0.6806], ["Se", "4a", 0, 0.4837, 0.9283]], "relaxed_in": "r²SCAN+rVV10", "starting_structure": "a calculated one from the Alexandria database"}, "ground_state": {"method": "r²SCAN+rVV10", "program": "our DFT code", "energy_above_hull_meV_per_atom": 72, "magnetic_order": "none"}, "notes_on_the_results": {"notes": ["The remaining notes are on the crystal's structure and ground state.", "The crystal's relaxation moved far from the starting structure."]}, "run_times": {"this_property": ["Our DFT code, r²SCAN+rVV10 single point with Bader charges (18 atoms, 180 k-points): 74 s on 16 vCPUs (AMD EPYC)."]}}